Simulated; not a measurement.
{"formula": "BaYCuTe3", "space_group": "Cmcm", "property": "self-trapping of a carrier as a small polaron", "of": {"carrier": "hole"}, "method": {"name": "r²SCAN+rVV10 supercell at one k-point, searched from several distortions in PBEsol, with the carrier's self-interaction avoided by taking its energy from an orbital of the distorted, neutral cell and its forces from a run with a twentieth of it", "program": "VASP 6.6.1, with our DFT code for the permittivities", "known_error": "In 34 cases in oxides and halides, of which only three were free holes, it agreed with measurement on whether a carrier traps itself."}, "notes": ["A starting distortion around a single atom was calculated for Te and Cu, and for no other element.", "Only a few of the crystal's bonds and sites were distorted, so a trap elsewhere isn't ruled out.", "The values leave out spin–orbit coupling.", "The remaining notes are on the crystal's structure and ground state.", "r²SCAN+rVV10 puts Cu's and Ag's filled d levels too high, so such a compound's gap is typically 0.6 to 1.1 eV too narrow, and can close.", "With spin–orbit coupling a gap in r²SCAN+rVV10 is usually too narrow, so it needn't be nearer the real one than the gap without."], "structure": {"cell": {"a": 4.41, "b": 14.79, "c": 11.355}, "sites": [["Ba", "4c", 0, 0.2507, 0.25], ["Y", "4a", 0, 0, 0], ["Cu", "4c", 0, 0.5334, 0.25], ["Te", "4c", 0, 0.9306, 0.25], ["Te", "8f", 0, 0.3625, 0.5613]], "relaxed_in": "r²SCAN+rVV10", "starting_structure": "a measured one from the Crystallography Open Database"}, "values": {"trapping_energy_eV": 0.0}, "ground_state": {"method": "r²SCAN+rVV10", "program": "our DFT code", "energy_above_hull_meV_per_atom": 0, "magnetic_order": "none"}, "notes_on_the_results": {"notes": ["The supercell has 48 atoms, and its images lie 9.9 Å apart. In that cell, at one mean-value k-point, away from Γ, VASP relaxed six starting distortions with PBEsol, in which none bound the hole, and then the likeliest of them with r²SCAN+rVV10. In r²SCAN+rVV10, at that k-point, the undistorted cell's highest filled orbital is 50% on Te and 43% on Cu, counting only what lies within spheres about the atoms.", "No self-trapped hole was found. From the likeliest starting structure it spread too far to count as localised in both functionals, even when the forces that it exerts on the atoms were artificially increased. So the trapping energy is given as 0. A large polaron, wider than the cell, isn't ruled out."]}, "run_times": {"this_property": ["Our DFT code, r²SCAN single point, 2 runs (12 atoms): 10 s (24 k-points) and 18 s (120 k-points) on 4 vCPUs (AMD EPYC).", "Our DFT code, r²SCAN single point with band energies (12 atoms, 80 k-points, bands at 82 k-points): 15 s on 16 vCPUs (AMD EPYC).", "Our DFT code, r²SCAN single point with band energies (12 atoms, 80 k-points, bands at 17 k-points): 11 s on 4 vCPUs (AMD EPYC).", "Our DFT code, r²SCAN DFPT Γ-point phonons, permittivity and Born charges with their ground state (12 atoms, 80 k-points, 605-point k-mesh for the density and further k-points of its own for the field's response): 2.7 min on 16 vCPUs (AMD EPYC)."]}}